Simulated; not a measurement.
{"formula": "ZrCr2", "space_group": "Fd-3m", "property": "relaxed structure and ground state", "method": {"name": "LDA", "program": "dft", "in_general": "The crystal is relaxed with density functional theory in a plane-wave PAW code, using LDA, the local density approximation, with spin. DFT starts from a learned potential's guess (PET-MAD or PET-OMat) where that lies near the starting structure, and from the starting structure too where the guess goes far. A few collinear magnetic orders are tried wherever a moment survives, and the relaxation keeps the starting symmetry unless such an order lowers it. All this is at 0 K, for perfectly ordered crystals, without zero-point energy, spin–orbit coupling, a Hubbard U or long-range dispersion forces.", "caveats": ["Its PAW files were made for PBE, and in tests two programs' LDA formation energies typically differed by 0.01 eV per atom, and by 0.02 in oxides."]}, "structure": {"origin_choice": 2, "cell": {"a": 6.986}, "sites": [["Zr", "8a", 0.125, 0.125, 0.125], ["Cr", "16d", 0.5, 0.5, 0.5]], "relaxed_in": "LDA", "starting_structure": "a measured one from the Crystallography Open Database", "before_relaxation": {"space_group": "Fd-3m", "origin_choice": 2, "cell": {"a": 7.215}, "sites": [["Zr", "8a", 0.125, 0.125, 0.125], ["Cr", "16d", 0.5, 0.5, 0.5]]}}, "values": {"volume_Å3_per_atom": 14.2, "density_g_per_cm3": 7.61, "formation_energy_eV_per_atom": -0.025, "band_gap_eV": 0.0, "magnetic_order": "none"}, "measured": ["Measured at an unlisted temperature: a = 7.215 Å (Doklady Akademii Nauk SSSR 161, 1378, 1965; COD 1524738). The relaxed volume is 9.2% smaller."], "notes_on_the_results": {"notes": ["Relaxed ZrCr₂: space group Fd-3m, 6 atoms in the primitive cell, 14.20 Å³ per atom, 7.61 g/cm³", "Neighbours: Zr has 12 Cr at 2.90 Å and 4 Zr at 3.02 Å. Cr has 6 Cr at 2.47 Å and 6 Zr at 2.90 Å [icosahedron].", "Formation energy: −0.025 eV per atom, from ω-Zr (space group P6/mmm; LDA puts this form 15 meV per atom lower than hcp Zr) and bcc Cr (space group Im-3m).", "Magnetism: no moments. No lower state came from starting with parallel or opposed spins.", "Band gap (LDA): none, so it is a metal. The density of states at the Fermi level, averaged over about 0.1 eV, is 0.62 per eV per atom."]}, "run_times": {"this_calculation": ["LDA single point, 18 runs: from 3 s (6 atoms, 7×7×7 k-mesh, light settings) to 50 s (12 atoms, 256 k-points, spin-polarised, light settings) on 4 vCPUs (Intel Xeon), summing to 4.6 min.", "LDA relaxation (6 atoms, 432 k-points, 4 steps): 6 s on 4 vCPUs (Intel Xeon).", "LDA single point with band energies (6 atoms, 8×8×8 k-mesh, bands at 96 k-points): 7 s on 4 vCPUs (Intel Xeon).", "Together these used 19 vCPU-minutes."]}}